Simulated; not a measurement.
{"formula": "SrAg2RuCl8", "space_group": "P-1", "property": "magnetic ordering temperature, exchange couplings and magnons", "method": {"name": "r²SCAN+rVV10 fit to collinear orders' energies, with a classical Monte Carlo", "program": "The DFT code and UppASD 6.0.2", "known_error": "On insulators in our tests, it came within a quarter of the measured ordering temperature for 8 of 17, and was mostly too high."}, "notes": ["The couplings are from the energies of collinear orders, with the relaxed crystal held. 14 runs were made, in cells of up to 24 atoms. The k-meshes have 32 to 40 points.", "The Curie–Weiss temperature is much rougher than an ordering temperature, and can have the wrong sign where couplings compete.", "With the same couplings, quantum spins S would have mean-field and Curie–Weiss temperatures (S + 1)/S times as large as these classical ones.", "The remaining notes are on the crystal's structure and ground state.", "Without a U, the gap in r²SCAN+rVV10 of a compound with moments on an open d shell can be several times too narrow.", "r²SCAN+rVV10 can choose the wrong magnetic order, or give one to a crystal that really has none."], "caution": "Some of these results are doubtful; see the notes after them.", "values": {"neel_temperature_K": null}, "structure": {"cell": {"a": 6.329, "b": 6.198, "c": 8.152, "alpha": 66.22, "beta": 87.2, "gamma": 78.38}, "sites": [["Ag", "2i", 0.4771, 0.2519, 0.2237], ["Sr", "1a", 0, 0, 0], ["Ru", "1b", 0, 0, 0.5], ["Cl", "2i", 0.0345, 0.2967, 0.209], ["Cl", "2i", 0.1407, 0.2185, 0.6314], ["Cl", "2i", 0.3432, 0.8015, 0.4831], ["Cl", "2i", 0.4336, 0.7272, 0.0902]], "relaxed_in": "r²SCAN+rVV10", "starting_structure": "a calculated one from the Alexandria database"}, "ground_state": {"method": "r²SCAN+rVV10", "program": "dft", "energy_above_hull_meV_per_atom": 51, "magnetic_order": "antiferromagnetic"}, "notes_on_the_results": {"notes": ["The fit is too poor for any of the figures below to be given as a value. Such a misfit comes from couplings of more than two spins, from orbitals that are filled differently in different orders, or from longer couplings than could be fitted.", "They are fitted to E = −Σ J e·e over pairs of unit vectors, so a positive J favours parallel spins. There are 5 couplings, out to 8.2 Å, which take in those of longer bonds. Of the couplings, 4 are too small to tell from none, and taken as none. The fit misses the energies by 0.89 meV per spin, where those energies span 14 meV per spin. The spins are Ru 2.0 μB, by the orders' net moments.", "The chief couplings in meV, each with the first atom's number of such neighbours and how their spins lie: Ru–Ru −6.20 (2 at 6.33 Å, opposed).", "All of one atom's couplings add up to: Ru +12.4 meV. In such a sum each counts as positive where it favours this order. In the model, parallel spins lie 12 meV per spin above this order, with the structure held.", "In the model this order is stable against every small turn, so no spiral, canting or other order lies lower.", "In a classical Monte Carlo (UppASD) it orders at 1.6 K, against 48 K in mean field. Its couplings of over a twentieth of the strongest join the spins only into chains. The Monte Carlo's figure then rests on what little holds the order together, and on the shape of the sample that was simulated, so it isn't given as a value. Whether and where the real crystal orders would also depend on quantum fluctuations and on the anisotropy, which is left out. The Curie–Weiss temperature is −48 K for these classical spins.", "Magnons, by UppASD's linear spin-wave theory without anisotropy: their band is 12 meV wide, and long waves travel at 12 km/s in the fastest direction. The long waves' speed in the slowest direction couldn't be settled.", "The remaining notes are on the crystal's structure and ground state.", "The crystal's relaxation moved far from the starting structure.", "The ground state leaves out spin–orbit coupling, which is strong on Ru, and can change or remove the moments, and with them the order and any gap."]}, "run_times": {"this_property": ["r²SCAN+rVV10 single point, 14 runs (24 atoms, spin-polarised): from 21 s to 54 s (both of those: 40 k-points) on 16 vCPUs (Intel Xeon), summing to 8.1 min.", "UppASD, classical Heisenberg Monte Carlo temperature scan with the model's ground state and spin waves (2 spins and 2 couplings per cell, supercells of some thousands of spins): 22 s on 16 vCPUs (AMD EPYC).", "Together these used 2.3 vCPU-hours."]}}